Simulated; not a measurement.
{"formula": "Sr2Au3In2", "space_group": "Cmcm", "property": "plasma frequency and Fermi velocity", "method": {"name": "r²SCAN", "program": "The DFT code and BoltzTraP2 26.3.1", "known_error": "In our tests on 28 metals, its plasma frequencies missed the measured ones by 13% in the median and were mostly too high, most of all in the magnets Fe and FeSn, at 1.7 and 2.6 times the measured."}, "notes": ["BoltzTraP2 interpolated the bands from 1791 irreducible k-points. The sums over the Fermi surface are at 300 K, without spin–orbit coupling. The plasma frequency is Drude's, unscreened. All electrons are taken to have one mean free path λ, which isn't calculated. Correlations that make electrons heavier are left out."], "structure": {"cell": {"a": 4.485, "b": 20.299, "c": 7.942}, "sites": [["Sr", "4c", 0, 0.056, 0.25], ["Sr", "4c", 0, 0.8525, 0.25], ["Au", "4c", 0, 0.2261, 0.25], ["Au", "8f", 0, 0.4387, 0.0662], ["In", "8f", 0, 0.3077, 0.5536]], "relaxed_in": "r²SCAN", "starting_structure": "a calculated one from the Alexandria database"}, "values": {"plasma_frequency_eV": 3.52, "rms_fermi_velocity_1e5_m_per_s": 5.66, "resistivity_times_mean_free_path_1e-16_ohm_m2": 24.7, "lowest_plasma_frequency_eV": 3.14, "highest_plasma_frequency_eV": 3.94, "resistivity_times_mean_free_path_along_best_axis_1e-16_ohm_m2": 19.9, "resistivity_times_mean_free_path_along_worst_axis_1e-16_ohm_m2": 31.5}, "ground_state": {"method": "r²SCAN", "program": "dft", "energy_above_hull_meV_per_atom": 3, "magnetic_order": "none"}, "notes_on_the_results": {"notes": ["The plasma frequency is 3.94 eV along a, 3.43 along c and 3.14 along b, with a root mean square of 3.52. On their own k-mesh, these sums have 0.38 states per eV and atom at the Fermi level.", "The resistivity times λ is 19.9 × 10⁻¹⁶ Ω m² along a, 25.3 along c and 31.5 along b, with a harmonic mean of 24.7."]}, "run_times": {"this_property": ["r²SCAN single point with band energies, 10 runs (14 atoms, 120 k-points): from 18 s (bands at 51 k-points) to 66 s (bands at 763 k-points) on 16 vCPUs (AMD EPYC), summing to 7.1 min.", "BoltzTraP2, band interpolation and Boltzmann transport, 5 runs (14 atoms): from 3 s (9 bands, 51 irreducible k-points) to 20 s (9 bands, 1,791 irreducible k-points) on 4 vCPUs (Intel Xeon), summing to 41 s.", "Together these used 1.9 vCPU-hours."]}}